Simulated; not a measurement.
{"formula": "MgV2O6", "space_group": "Pbcn", "property": "point defect", "of": {"defect": "Mo on V's site"}, "method": {"name": "DD-RSH-CAM supercell at one k-point, with the atoms held where r²SCAN left them after a search in PBEsol, and corrected for its size", "program": "Our DFT code for the hybrid's energies, with VASP 6.6.1 for the search and the defect's orbitals, our DFT code for the band gap and the permittivities, and pydefect 0.10.1 for the correction", "known_error": "Seventeen donors' levels were 0.19 eV from measured ones on average, but the six deeper than 0.1 eV were 0.4 off and the worst 1.7. Those checks against measurement, and any on this hybrid's levels in the notes, took its energies from VASP, and weren't repeated with our DFT code's, which are used here."}, "notes": ["Charges from +1 to −1 were calculated, in a supercell of 144 atoms whose images lie 11.1 Å apart. There, at one mean-value k-point, away from Γ, VASP relaxed eight defect structures with PBEsol, and then, with r²SCAN, the best at each charge that the defect held. A relaxation stops, often at its first step in the second functional, once it is predicted to gain under 4 meV more in the first or 8 meV in the second, and that gain is counted. One that runs out of steps may have up to 50 meV left. The size correction (after Kumagai and Oba) uses a static permittivity of 17 to 29 by axis.", "Only the nearest neighbours are listed, so longer bonds may be left out.", "The remaining notes are on the crystal's structure and ground state.", "A real form can lie above another if it is made at high pressure or temperature. DFT can also misrank two forms, as r²SCAN puts rutile above anatase, and hcp Co above bcc.", "In our tests on thirteen oxides of pentavalent V, the gap in r²SCAN was from 13% narrower than the measured one to 30% wider, and more often wider."], "caution": "Some of these results are doubtful; see the notes after them.", "structure": {"cell": {"a": 13.548, "b": 5.57, "c": 4.8}, "sites": [["Mg", "4c", 0, 0.1825, 0.25], ["V", "8d", 0.1624, 0.3154, 0.7452], ["O", "8d", 0.0837, 0.1219, 0.6022], ["O", "8d", 0.0986, 0.401, 0.0476], ["O", "8d", 0.2464, 0.3617, 0.4021]], "relaxed_in": "r²SCAN", "starting_structure": "a calculated one from the Materials Project"}, "values": {"host_band_gap_eV": 4.48, "stable_charges": [1, 0], "further_charges_may_be_stable": true, "transition_levels": [{"charges": "+1/0", "above_valence_band_eV": 2.48, "below_conduction_band_eV": 2.0}]}, "ground_state": {"method": "r²SCAN", "program": "our DFT code", "energy_above_hull_meV_per_atom": 21, "magnetic_order": "none"}, "notes_on_the_results": {"notes": ["VASP then ran DD-RSH-CAM on two of the defect's structures and on the perfect cell, with the atoms held. Those are the states that were stable in r²SCAN or might become so, and the hybrid hasn't tested any other charge. The valence-band top is the perfect cell's highest level, moved by r²SCAN's step from its k-point to the true top, and the gap of 4.5 eV is DD-RSH-CAM's by our DFT code. DD-RSH-CAM's share of exact exchange falls from 100% at short range to 18% at long range, which is the inverse of the crystal's electronic permittivity, and is half way between at 0.3 Å. Where a band edge is made of d levels whose shell isn't full, DD-RSH-CAM's gap can be far too wide: by 1 to 3 eV in the monoxides from MnO to NiO (Liu et al., 2020, J. Phys.: Condens. Matter 32, 015502). In our tests it is 0.7 eV too wide in TiO₂, whose shell is empty, and in LiCoO₂, whose cobalt has no moment, it is 6.5 eV where HSE06 gives 4.2. Our DFT code then ran each of VASP's DD-RSH-CAM supercells again, with its own PAW files, starting from VASP's spins, and sought no other spin. The hybrid's energies and forces, the potentials for its size corrections and the perfect cell's levels are all our DFT code's. VASP's runs give only the shapes and heights of the defect's orbitals, which decide whether a state counts, and the atoms' shares of the spin.", "As the Fermi level rises through the gap, the defect's charge goes from +1 to 0. (+1/0) lies 2.48 eV above the valence-band top and 2.00 eV below the conduction-band bottom. No negative state was found to be stable in the gap.", "Counting from the valence-band top, the study from r²SCAN's energies, in HSE06's gap of 3.6 eV, has (+1/0) at 2.64 eV. That puts (+1/0) 0.92 eV below HSE06's conduction-band bottom. That study's figures are by VASP.", "At a charge of +1, it has 5 O at 1.74 to 2.02 Å, where V had 5 O at 1.66 to 2.03 Å. At a charge of 0, with one unpaired electron and 82% of the atoms' spin on one V, it has 5 O at 1.76 to 2.06 Å, where V had 5 O at 1.66 to 2.03 Å.", "At a charge of 0, DD-RSH-CAM leaves a force of 1.3 eV/Å, net of any in the perfect cell, on an atom, so that state might gain up to some tenths of an eV by relaxing.", "Where Mo has a partly filled d or f shell, its levels are less sure, since its structures and spins are r²SCAN's, and a hybrid too can misplace such a shell. At a charge of −1 the extra electrons spread widely from each of the search's usual starting structures that settled in PBEsol, whose conduction band lies too low. So four distorted starting structures were relaxed again at a k-point where that band lies 0.06 eV higher. None gave a settled structure with those electrons localised in the gap. A DX centre isn't ruled out.", "The remaining notes are on the crystal's structure and ground state.", "The crystal lies 21 meV per atom above another structure of this formula, one built by analogy with a form of NiV₂O₆, in space group C2/c.", "Another structure of this formula, a measured one (COD 1522587) in space group C2/m, lies 8 meV per atom below the crystal."]}, "run_times": {"this_property": ["Our DFT code, r²SCAN DFPT permittivity and Born charges with their ground state (36 atoms, 40 k-points, further k-points of its own for the field's response): 96 s on 16 vCPUs (Intel Xeon).", "Our DFT code, RPA@r²SCAN dielectric matrix at one q-point with its ground state (36 atoms, 4 k-points, 1,511 empty bands, 150 eV screening cutoff): 84 s on 16 vCPUs (AMD EPYC).", "Our DFT code, DD-RSH-CAM single point (36 atoms, 24 k-points): 3.1 min on 16 vCPUs (AMD EPYC).", "Our DFT code, DD-RSH-CAM's screened stand-in single point with band energies (36 atoms, 24 k-points, bands at 2 k-points): 2.9 min on 16 vCPUs (AMD EPYC).", "Our DFT code, r²SCAN single point (36 atoms, 24 k-points): 20 s on 4 vCPUs (AMD EPYC).", "Our DFT code, HSE06 single point with band energies (36 atoms, 24 k-points, bands at 2 k-points): 2.7 min on 16 vCPUs (AMD EPYC).", "Our DFT code, r²SCAN single point with band energies (36 atoms, 64 k-points, bands at 4 k-points): 12 s on 16 vCPUs (AMD EPYC).", "Our DFT code, r²SCAN DFPT Γ-point phonons, permittivity and Born charges with their ground state (36 atoms, 40 k-points, further k-points of its own for the field's response): 2.1 min on 16 vCPUs (AMD EPYC).", "pydefect, finite-size charge corrections, 8 runs: 3 to 4 s each on 4 vCPUs (AMD EPYC), summing to 25 s.", "pydefect, finite-size charge corrections: 5 s on 16 vCPUs (AMD EPYC).", "Our DFT code, DD-RSH-CAM single point of a supercell, 3 runs (144 atoms, 1 k-point): from 23 min to 94 min (spin-polarised) on 4 vCPUs (Intel Xeon), summing to 2.5 h.", "Its runs, timed or not, include those on the perfect crystal, and the semilocal search for the defect's structures."]}}